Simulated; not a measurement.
{"formula": "NaScSn2Cl8", "space_group": "P2/m", "property": "effective masses", "method": {"name": "r²SCAN+rVV10 without spin–orbit coupling or phonons, as the bare bands' conductivity masses, averaged over each edge's carriers at 300 K", "program": "The DFT code and BoltzTraP2 26.3.1", "known_error": "In our tests against HSE06 with spin–orbit coupling, r²SCAN's mean masses were 8% off for the electrons of 12 semiconductors and 13% off for the holes of nine, which were mostly too light."}, "notes": ["A carrier's mass is the harmonic mean over directions.", "The distance to the next band is the least at one k-point, among the states within 0.1 eV of the edge.", "Spin–orbit coupling on its heavy atoms can change the masses markedly.", "Coordinates of k are in the reciprocal axes of the conventional cell.", "The remaining notes are on the crystal's structure and ground state.", "The gap of a halide in r²SCAN+rVV10 is typically 25 to 35% too narrow, by our tests."], "caution": "Some of these results are doubtful; see the notes after them.", "values": {"electron_mass_mₑ": 1.2, "electron_masses_by_direction_mₑ": {"along [101]": 0.59, "at 5° from [10−1]": 1.6, "along b": 6.2}, "electron_density_of_states_mass_mₑ": 2.6, "effective_density_of_conduction_states_at_300_K_per_cm3": 1.1e+20, "conduction_bottom_at": "zone-boundary point k = (0.5, 0.5, −0.5)", "distance_to_the_next_conduction_band_eV": 0.14, "hole_mass_mₑ": 1.3, "hole_masses_by_direction_mₑ": {"at 15° from the normal to the ab plane": 0.63, "at 15° from a": 2.4, "along b": 3.8}, "hole_density_of_states_mass_mₑ": 1.8, "effective_density_of_valence_states_at_300_K_per_cm3": 5.9e+19, "valence_top_at": "zone-boundary point k = (0.5, 0, 0)", "distance_to_the_next_valence_band_eV": 0.2}, "structure": {"cell": {"a": 6.247, "b": 7.88, "c": 6.639, "beta": 92.18}, "sites": [["Na", "1a", 0, 0, 0], ["Sc", "1b", 0, 0.5, 0], ["Sn", "2l", 0.5, 0.2561, 0.5], ["Cl", "2m", 0.2687, 0, 0.648], ["Cl", "2n", 0.2008, 0.5, 0.6884], ["Cl", "4o", 0.2391, 0.2687, 0.1402]], "relaxed_in": "r²SCAN+rVV10", "starting_structure": "a calculated one from the Alexandria database"}, "ground_state": {"method": "r²SCAN+rVV10", "program": "dft", "energy_above_hull_meV_per_atom": 47, "magnetic_order": "none"}, "notes_on_the_results": {"notes": ["HSE06 puts the conduction bottom at zone-boundary point k = (0.5, 0.5, 0), so the electrons' masses may differ from these."]}, "run_times": {"this_property": ["r²SCAN+rVV10 single point with band energies, 6 runs (12 atoms, 36 k-points): from 10 s (bands at 53 k-points) to 57 s (bands at 320 k-points) on 16 vCPUs (Intel Xeon), summing to 2.2 min.", "BoltzTraP2, band interpolation and Boltzmann transport (12 atoms, 5 bands, 624 irreducible k-points): 20 s on 4 vCPUs (AMD EPYC).", "Together these used 37 vCPU-minutes."]}}